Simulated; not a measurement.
{"formula": "Sr4BiI5", "space_group": "C2/m", "property": "refractive index and optical absorption", "method": {"name": "r²SCAN+rVV10 by independent particles, moved to HSE06's gap, without excitons, local fields, phonons or spin–orbit coupling", "program": "dft", "known_error": "In our tests on 54 crystals with direct gaps over 1.2 eV, it missed the refractive index measured below the gap by 3% on average, while Abbe numbers were about a quarter too high, and absorption near the edge was often only half the measured."}, "notes": ["If p, d or f levels of Bi and I form a band edge, spin–orbit coupling mixes them, which can brighten a weak or forbidden transition, though not one that parity forbids, and can shrink the spread between polarisations.", "The onsets share the error of HSE06's gap. In our tests on 56 compounds of Tl, Pb or Bi, HSE06 without spin–orbit coupling missed the measured gap by 0.5 eV on average, and was usually too wide.", "Coordinates of k are in the reciprocal axes of the conventional cell.", "The remaining notes are on the crystal's structure and ground state.", "Without spin–orbit coupling, the gap in r²SCAN+rVV10 of a compound of Pb, Bi or Po can be far wider than the real one, as it is in PbTe and Bi₂Te₃.", "With spin–orbit coupling a gap in r²SCAN+rVV10 is usually too narrow, so it needn't be nearer the real one than the gap without."], "caution": "Some of these results are doubtful; see the notes after them.", "values": {"refractive_index_at_long_wavelengths": 2.11, "electronic_permittivity": 4.45, "refractive_index_at_589_nm": 2.32, "refractive_index_at_589_nm_by_polarisation": {"at 43° from c": 2.25, "at 27° from a": 2.28, "along b": 2.45}, "birefringence_at_long_wavelengths": 0.043, "birefringence_at_589_nm": 0.204, "abbe_number": null, "onset_of_direct_absorption_at_1_per_μm_eV": 2.03, "onset_above_band_gap_eV": 0.04, "onset_of_direct_absorption_at_10_per_μm_eV": 3.05, "direct_absorption_at_589_nm_per_μm": 2.5, "efficiency_of_an_ideal_solar_cell_0.5_μm_thick_by_direct_absorption_percent": 20.3}, "structure": {"cell": {"a": 20.584, "b": 4.78, "c": 9.294, "beta": 106.03}, "sites": [["Sr", "4i", 0.1651, 0, 0.1063], ["Sr", "4i", 0.4955, 0, 0.7559], ["Bi", "2a", 0, 0, 0], ["I", "2c", 0, 0, 0.5], ["I", "4i", 0.3322, 0, 0.1509], ["I", "4i", 0.3278, 0, 0.6485]], "relaxed_in": "r²SCAN+rVV10", "starting_structure": "a calculated one from the Open Quantum Materials Database"}, "ground_state": {"method": "r²SCAN+rVV10", "program": "dft", "energy_above_hull_meV_per_atom": 7, "magnetic_order": "none"}, "notes_on_the_results": {"notes": ["Every transition is moved up by 0.34 eV, which makes the least direct gap 2.02 eV, as in HSE06. The band gap in HSE06 is 1.98 eV, and without phonons nothing is absorbed between the two.", "The transition across r²SCAN+rVV10's least direct gap, at the zone-boundary point k = (1, 0, 0), is weak: its Kane energy 2|p|²/m is 0.90 eV, as a mean over polarisations. The first transition at that point whose mean Kane energy is 1 eV or more lies 1.85 eV higher.", "Some polarisation reaches 1 per μm at 2.02 eV, and at 2.72 eV all of them do, a spread of 0.70 eV. The first polarisation lies along b and the last perpendicular to the bc plane, 90° apart.", "Up to 9 eV, the mean ε₂, smoothed by 0.1 eV, has peaks of 3.2 at 3.5 eV and 5.7 at 7.1 eV.", "Light of 589 nm lies above the direct gap, so the index there is the real part of a complex one, which we haven't tested and which can change fast with the wavelength. The mean index rises by 0.1251 from 656 to 486 nm, for an Abbe number of 10.5, which doesn't count, since the crystal absorbs at or near those wavelengths.", "Sunlight (AM1.5G) offers 15.0 mA/cm² above the band gap of 1.98 eV, of which a film 500 nm thick on a mirror, with no reflection at its front, absorbs 13.1. With only the radiative loss of a perfect absorber with that gap, a film's efficiency would be 20.3%.", "Spin–orbit coupling, which is left out, narrows the least direct gap by 0.29 eV, and may move the onsets by as much. The absorption at 589 nm could then be much stronger. A solar cell's efficiency could be far from this one."]}, "run_times": {"this_property": ["HSE06 single point with band energies (10 atoms, 30 k-points, bands at 4 k-points): 21 s on 16 vCPUs (Intel Xeon 6975P-C).", "r²SCAN+rVV10 single point with independent-particle optics (10 atoms, 36 k-points, 163 bands, k·p interpolation between the k-points): 2.3 min on 4 vCPUs (Intel Xeon).", "r²SCAN+rVV10 single point with independent-particle optics (10 atoms, 36 k-points, 1 k-point for the optics, 44 empty bands): 77 s on 4 vCPUs (Intel Xeon).", "Together these used 20 vCPU-minutes."]}}